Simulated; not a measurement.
{"formula": "C2H5IN6PbS", "space_group": "P2_1/c", "property": "effective masses", "method": {"name": "r²SCAN+rVV10 without spin–orbit coupling or phonons, as the bare bands' conductivity masses, averaged over each edge's carriers at 300 K", "program": "The DFT code and BoltzTraP2 26.3.1"}, "notes": ["The layers lie in the bc plane.", "A carrier's mass is the harmonic mean over directions.", "The distance to the next band is the least at one k-point, among the states within 0.1 eV of the edge.", "Spin–orbit coupling on its heavy atoms can change the masses markedly.", "Coordinates of k are in the reciprocal axes of the conventional cell.", "The remaining notes are on the crystal's structure and ground state.", "Without spin–orbit coupling, the gap in r²SCAN+rVV10 of a halide of Tl or Pb is typically about 10% too narrow.", "With spin–orbit coupling a gap in r²SCAN+rVV10 is usually too narrow, so it needn't be nearer the real one than the gap without."], "caution": "Some of these results are doubtful; see the notes after them.", "structure": {"cell": {"a": 10.174, "b": 11.597, "c": 7.673, "beta": 106.68}, "sites": [["Pb", "4e", 0.1493, 0.159, 0.4263], ["C", "4e", 0.1056, 0.7373, 0.9229], ["C", "4e", 0.2493, 0.6076, 0.8789], ["N", "4e", 0.0604, 0.6343, 0.9523], ["N", "4e", 0.1522, 0.5523, 0.9271], ["N", "4e", 0.2257, 0.7223, 0.8753], ["N", "4e", 0.3054, 0.6959, 0.3191], ["N", "4e", 0.3544, 0.0589, 0.3151], ["N", "4e", 0.3639, 0.5611, 0.8506], ["H", "4e", 0.3386, 0.0734, 0.1789], ["H", "4e", 0.2433, 0.6268, 0.2719], ["H", "4e", 0.3812, 0.6681, 0.4304], ["H", "4e", 0.4457, 0.0951, 0.3837], ["H", "4e", 0.412, 0.6094, 0.7756], ["S", "4e", 0.032, 0.6315, 0.436], ["I", "4e", 0.3623, 0.1225, 0.8366]], "relaxed_in": "r²SCAN+rVV10", "starting_structure": "a measured one from the Crystallography Open Database"}, "values": {"electron_mass_mₑ": 2.7, "electron_masses_by_direction_mₑ": {"at 23° from [101]": 2.0, "along b": 2.4, "at 7° from [10−1]": 5.3}, "electron_mass_within_layers_mₑ": 2.5, "electron_density_of_states_mass_mₑ": 4.0, "effective_density_of_conduction_states_at_300_K_per_cm3": 2e+20, "conduction_bottom_at": "near k = (0.37, 0, −0.14)", "distance_to_the_next_conduction_band_eV": 0.0, "hole_mass_mₑ": 3.5, "hole_masses_by_direction_mₑ": {"along b": 2.4, "at 2° from the normal to the ab plane": 3.0, "at 2° from a": 9.9}, "hole_mass_within_layers_mₑ": 2.7, "hole_density_of_states_mass_mₑ": 3.2, "effective_density_of_valence_states_at_300_K_per_cm3": 1.4e+20, "valence_top_at": "Γ", "distance_to_the_next_valence_band_eV": 0.01}, "ground_state": {"method": "r²SCAN+rVV10", "program": "dft", "energy_above_hull_meV_per_atom": 256, "magnetic_order": "none"}, "notes_on_the_results": {"notes": ["The remaining notes are on the crystal's structure and ground state.", "The ground state's band edges weren't searched for again with spin–orbit coupling, so its gap with that may be too wide."], "on_the_method": {"known_error": "We have no test on bands as narrow as its holes', whose masses depend strongly on the functional, and whose real carriers often hop as small polarons."}}, "run_times": {"this_property": ["r²SCAN+rVV10 single point with band energies, 7 runs (64 atoms, 12 k-points): from 10 s (bands at 1 k-point) to 2.0 min (bands at 320 k-points) on 16 vCPUs (AMD EPYC), summing to 8.8 min.", "BoltzTraP2, band interpolation and Boltzmann transport (64 atoms, 9 bands, 608 irreducible k-points): 10 s on 4 vCPUs (AMD EPYC).", "Together these used 2.3 vCPU-hours."]}}